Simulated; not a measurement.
{"formula": "MgZnZrO4", "space_group": "Imma", "property": "refractive index and optical absorption", "method": {"name": "r²SCAN by independent particles, moved to HSE06's gap, without excitons, local fields, phonons or spin–orbit coupling", "program": "dft", "known_error": "In our tests on 54 crystals with direct gaps over 1.2 eV, it missed the refractive index measured below the gap by 3% on average, while Abbe numbers were about a quarter too high, and absorption near the edge was often only half the measured."}, "notes": ["The remaining notes are on the crystal's structure and ground state.", "The gap in r²SCAN is typically 20 to 30% too narrow, by our tests."], "values": {"refractive_index_at_long_wavelengths": 1.91, "electronic_permittivity": 3.65, "refractive_index_at_589_nm": 1.94, "refractive_index_at_589_nm_by_polarisation": {"along a": 1.89, "along b": 1.96, "along c": 1.98}, "birefringence_at_long_wavelengths": 0.086, "birefringence_at_589_nm": 0.092, "abbe_number": 40, "onset_of_direct_absorption_at_1_per_μm_eV": 4.95, "onset_above_band_gap_eV": 0.04, "onset_of_direct_absorption_at_10_per_μm_eV": 6.18, "direct_absorption_at_589_nm_per_μm": 0, "efficiency_of_an_ideal_solar_cell_0.5_μm_thick_by_direct_absorption_percent": 0.0}, "structure": {"cell": {"a": 6.015, "b": 6.316, "c": 8.651}, "sites": [["Mg", "4c", 0.25, 0.25, 0.25], ["Zn", "4e", 0, 0.25, 0.638], ["Zr", "4a", 0, 0, 0], ["O", "8h", 0, 0.0184, 0.2393], ["O", "8i", 0.2327, 0.25, 0.0047]], "relaxed_in": "r²SCAN", "starting_structure": "a calculated one from the Alexandria database"}, "ground_state": {"method": "r²SCAN", "program": "dft", "energy_above_hull_meV_per_atom": 77, "magnetic_order": "none"}, "notes_on_the_results": {"notes": ["Every transition is moved up by 1.15 eV, which makes the least direct gap 4.91 eV, as in HSE06. That is also its band gap.", "The transition across r²SCAN's least direct gap, at Γ, is allowed: its Kane energy 2|p|²/m is 2.70 eV, as a mean over polarisations (4.0 along a, 0.00 along b and 4.1 along c). That is summed over the 2 transitions within about 0.03 eV of the lowest.", "Some polarisation reaches 1 per μm at 4.92 eV, and at 5.09 eV all of them do, a spread of 0.17 eV. By axis, it is first reached at 4.94 eV along a, 5.09 eV along b and 4.92 eV along c.", "Up to 12 eV, the mean ε₂, smoothed by 0.1 eV, has a peak of 5.1 at 7.2 eV.", "The onsets share the error of HSE06's gap. In our tests on crystals other than halides to which it gave 4 to 6 eV, HSE06 missed 14 measured band gaps by 0.4 eV on average, nearly always too narrow, and 28 edges of absorption by as much, either way."]}, "run_times": {"this_property": ["HSE06 single point with band energies (14 atoms, 3×3×3 k-mesh, bands at 7 k-points): 12 s on 16 vCPUs (AMD EPYC).", "r²SCAN single point with independent-particle optics (14 atoms, 5×5×5 k-mesh, 106 bands, k·p interpolation between the k-points): 58 s on 4 vCPUs (AMD EPYC).", "r²SCAN single point with independent-particle optics (14 atoms, 5×5×5 k-mesh, 1 k-point for the optics, 34 empty bands): 12 s on 4 vCPUs (AMD EPYC).", "Together these used 7.9 vCPU-minutes."]}}